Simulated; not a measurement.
{"material": "amorphous Sr₀.₇Al₀.₃O₁.₁₅ on GaN", "family": "amorphous insulators on GaN and silicon carbide", "design": {"channel": "GaN", "host": "Sr", "guest": "Al", "share": 0.3, "nitrogen": 0}, "what": "one periodic stack of amorphous Sr₀.₇Al₀.₃O₁.₁₅ and GaN(0001), with two interfaces", "formula": "Al16Ga120Sr37H18N120O70", "method": "Quenched from the melt with the learned potential PET-MAD, and partly relaxed in r²SCAN with the channel's inner planes held. The barriers use this stack's line-up, HSE06 edges for the channel, and dielectric-dependent PBE0 edges for the vibrating glass. The channel is two mirrored halves, whose backs are capped with hydrogen and face each other across a gap.", "check_against_measurements": {"summary": "Barriers for holes were compared with 18 photoemission values from three groups, mostly of simple oxides on GaN. A change of insulator within one group's values was 0.63 eV off, against 1.03 eV for predicting no change, but among the metal oxides alone it was hardly better than predicting no change. Barriers for electrons failed the same check (1.6 eV off, no better than no change), and oxynitrides, the interface's own dipole and the other properties are unchecked.", "properties": {"barrier for holes": {"bar": "missed, with an error in a change of 0.63 eV, where 0.5 was allowed and predicting no change gives 1.03", "least_change_taken_as_resolved": "0.65 eV"}}, "failed": {"barrier for electrons": "an error in a change of 1.63 eV, against a bar of 0.50 and 1.60 for predicting no change"}}, "known_limit": "Against 12 measured cases on GaN and SiC, ten of this method's conduction edges were within about 0.8 eV, as often high as low. MgO's was about 3 eV too low, and that of an oxide of Al and Ti 1.5 eV too high. So a change in the barrier for electrons between insulators was no better than predicting none.", "caveats": ["By our own rule, a cell is partly crystallised if its cations' strongest Bragg peak is over half a perfect crystal's. Glassy ones have 0.15 to 0.4 of it, and some lie between.", "The hybrid's gaps of these glasses can miss those of real films by about 2 eV either way. Silica's is 9.9 eV against a measured 8.9 (Afanas'ev and Stesmans, 2000), and MgO's barriers on GaN are 2.3 eV for holes and 0.1 for electrons, against a measured 1.2 and 2.8 (Supardan and colleagues, 2019)."], "quench_ps": 13.8, "partly_crystallised": false, "strongest_bragg_peak_of_the_cations": 0.169, "barriers_ev": {"electrons": 1.737, "holes": 0.393}, "r2scan_gap_at_one_k_point_ev": 1.451, "largest_force_left_ev_angstrom": 0.517, "structure_from_learned_potential": {"lattice_angstrom": [[9.567, 5.524, 0.0], [-9.567, 5.524, 0.0], [0.0, 0.0, 50.834]], "sites_fractional": [["Ga", 0.9941, 0.4957, 0.5519], ["Ga", 0.1629, 0.8275, 0.5538], ["Ga", 0.9931, 0.9961, 0.5517], ["Ga", 0.1666, 0.3328, 0.553], ["Ga", 0.3254, 0.6603, 0.5488], ["Ga", 0.3273, 0.1634, 0.5511], ["Ga", 0.5026, 0.5059, 0.5529], ["Ga", 0.6603, 0.8369, 0.5517], ["Ga", 0.4969, 0.9944, 0.5442], ["Ga", 0.6624, 0.3316, 0.5519], ["Ga", 0.8352, 0.6625, 0.5511], ["Ga", 0.837, 0.1627, 0.5545], ["N", 0.1579, 0.6623, 0.5382], ["N", 0.3293, 0.9956, 0.5395], ["N", 0.1603, 0.1628, 0.5389], ["N", 0.3337, 0.4956, 0.5391], ["N", 0.493, 0.8271, 0.5371], ["N", 0.4964, 0.3334, 0.5402], ["N", 0.6693, 0.6715, 0.54], ["N", 0.8302, 0.9981, 0.5389], ["N", 0.6669, 0.1636, 0.5405], ["N", 0.8288, 0.4939, 0.5385], ["N", 0.0, 0.8328, 0.5401], ["N", 0.9982, 0.331, 0.5404], ["Ga", 0.1647, 0.6662, 0.5005], ["Ga", 0.3304, 0.999, 0.5002], ["Ga", 0.1651, 0.1664, 0.5009], ["Ga", 0.3333, 0.4981, 0.5008], ["Ga", 0.4997, 0.831, 0.499], ["Ga", 0.4996, 0.334, 0.5012], ["Ga", 0.667, 0.6673, 0.5012], ["Ga", 0.8334, 0.0002, 0.5009], ["Ga", 0.6696, 0.1686, 0.5006], ["Ga", 0.8335, 0.4996, 0.5005], ["Ga", 0.0003, 0.8336, 0.5012], ["Ga", 0.0002, 0.3332, 0.5015], ["N", 0.0, 0.5, 0.4883], ["N", 0.1667, 0.8333, 0.4883], ["N", 0.0, 0.0, 0.4883], ["N", 0.1667, 0.3333, 0.4883], ["N", 0.3333, 0.6667, 0.4883], ["N", 0.3333, 0.1667, 0.4883], ["N", 0.5, 0.5, 0.4883], ["N", 0.6667, 0.8333, 0.4883], ["N", 0.5, 0.0, 0.4883], ["N", 0.6667, 0.3333, 0.4883], ["N", 0.8333, 0.6667, 0.4883], ["N", 0.8333, 0.1667, 0.4883], ["Ga", 0.0, 0.5, 0.4498], ["Ga", 0.1667, 0.8333, 0.4498], ["Ga", 0.0, 0.0, 0.4498], ["Ga", 0.1667, 0.3333, 0.4498], ["Ga", 0.3333, 0.6667, 0.4498], ["Ga", 0.3333, 0.1667, 0.4498], ["Ga", 0.5, 0.5, 0.4498], ["Ga", 0.6667, 0.8333, 0.4498], ["Ga", 0.5, 0.0, 0.4498], ["Ga", 0.6667, 0.3333, 0.4498], ["Ga", 0.8333, 0.6667, 0.4498], ["Ga", 0.8333, 0.1667, 0.4498], ["N", 0.1667, 0.6667, 0.4372], ["N", 0.3333, 1.0, 0.4372], ["N", 0.1667, 0.1667, 0.4372], ["N", 0.3333, 0.5, 0.4372], ["N", 0.5, 0.8333, 0.4372], ["N", 0.5, 0.3333, 0.4372], ["N", 0.6667, 0.6667, 0.4372], ["N", 0.8333, 1.0, 0.4372], ["N", 0.6667, 0.1667, 0.4372], ["N", 0.8333, 0.5, 0.4372], ["N", 0.0, 0.8333, 0.4372], ["N", 1.0, 0.3333, 0.4372], ["Ga", 0.1667, 0.6667, 0.3987], ["Ga", 0.3333, 1.0, 0.3987], ["Ga", 0.1667, 0.1667, 0.3987], ["Ga", 0.3333, 0.5, 0.3987], ["Ga", 0.5, 0.8333, 0.3987], ["Ga", 0.5, 0.3333, 0.3987], ["Ga", 0.6667, 0.6667, 0.3987], ["Ga", 0.8333, 1.0, 0.3987], ["Ga", 0.6667, 0.1667, 0.3987], ["Ga", 0.8333, 0.5, 0.3987], ["Ga", 0.0, 0.8333, 0.3987], ["Ga", 1.0, 0.3333, 0.3987], ["N", 0.0, 0.5, 0.3861], ["N", 0.1667, 0.8333, 0.3861], ["N", 0.0, 0.0, 0.3861], ["N", 0.1667, 0.3333, 0.3861], ["N", 0.3333, 0.6667, 0.3861], ["N", 0.3333, 0.1667, 0.3861], ["N", 0.5, 0.5, 0.3861], ["N", 0.6667, 0.8333, 0.3861], ["N", 0.5, 0.0, 0.3861], ["N", 0.6667, 0.3333, 0.3861], ["N", 0.8333, 0.6667, 0.3861], ["N", 0.8333, 0.1667, 0.3861], ["Ga", 0.0, 0.5, 0.3476], ["Ga", 0.1667, 0.8333, 0.3476], ["Ga", 0.0, 0.0, 0.3476], ["Ga", 0.1667, 0.3333, 0.3476], ["Ga", 0.3333, 0.6667, 0.3476], ["Ga", 0.3333, 0.1667, 0.3476], ["Ga", 0.5, 0.5, 0.3476], ["Ga", 0.6667, 0.8333, 0.3476], ["Ga", 0.5, 0.0, 0.3476], ["Ga", 0.6667, 0.3333, 0.3476], ["Ga", 0.8333, 0.6667, 0.3476], ["Ga", 0.8333, 0.1667, 0.3476], ["N", 0.1667, 0.6667, 0.335], ["N", 0.3333, 1.0, 0.335], ["N", 0.1667, 0.1667, 0.335], ["N", 0.3333, 0.5, 0.335], ["N", 0.5, 0.8333, 0.335], ["N", 0.5, 0.3333, 0.335], ["N", 0.6667, 0.6667, 0.335], ["N", 0.8333, 1.0, 0.335], ["N", 0.6667, 0.1667, 0.335], ["N", 0.8333, 0.5, 0.335], ["N", 0.0, 0.8333, 0.335], ["N", 1.0, 0.3333, 0.335], ["H", 0.3333, 1.0, 0.3149], ["H", 0.1667, 0.1667, 0.3149], ["H", 0.3333, 0.5, 0.3149], ["H", 0.5, 0.8333, 0.3149], ["H", 0.6667, 0.6667, 0.3149], ["H", 0.6667, 0.1667, 0.3149], ["H", 0.8333, 0.5, 0.3149], ["H", 0.0, 0.8333, 0.3149], ["H", 1.0, 0.3333, 0.3149], ["Ga", 0.0009, 0.5047, 0.9998], ["Ga", 0.1675, 0.8365, 0.0067], ["Ga", 0.0053, 0.0074, 1.0], ["Ga", 0.1668, 0.3389, 0.0022], ["Ga", 0.3374, 0.6761, 0.9963], ["Ga", 0.3354, 0.1748, 0.9977], ["Ga", 0.5022, 0.5059, 0.0003], ["Ga", 0.6716, 0.8381, 0.9991], ["Ga", 0.5066, 0.0028, 0.001], ["Ga", 0.6694, 0.337, 0.9983], ["Ga", 0.8344, 0.6687, 0.9993], ["Ga", 0.8366, 0.1705, 0.0014], ["N", 0.1693, 0.6701, 0.0125], ["N", 0.336, 0.0065, 0.0112], ["N", 0.1706, 0.1722, 0.0127], ["N", 0.334, 0.5079, 0.0122], ["N", 0.5044, 0.8355, 0.0126], ["N", 0.5025, 0.3365, 0.0117], ["N", 0.6694, 0.67, 0.0125], ["N", 0.8373, 0.0044, 0.0127], ["N", 0.6707, 0.1727, 0.0133], ["N", 0.8341, 0.5033, 0.0121], ["N", 0.0008, 0.8371, 0.0133], ["N", 0.0012, 0.3384, 0.0135], ["Ga", 0.1676, 0.665, 0.0514], ["Ga", 0.3357, 0.0031, 0.0513], ["Ga", 0.1674, 0.1671, 0.051], ["Ga", 0.334, 0.502, 0.0507], ["Ga", 0.5006, 0.8326, 0.0506], ["Ga", 0.5009, 0.3339, 0.0503], ["Ga", 0.6669, 0.6672, 0.0508], ["Ga", 0.8332, 0.0001, 0.051], ["Ga", 0.6677, 0.1683, 0.0512], ["Ga", 0.8329, 0.5, 0.0506], ["Ga", 0.9981, 0.8333, 0.0518], ["Ga", 0.9999, 0.3337, 0.0516], ["N", 0.0, 0.5, 0.0637], ["N", 0.1667, 0.8333, 0.0637], ["N", 0.0, 0.0, 0.0637], ["N", 0.1667, 0.3333, 0.0637], ["N", 0.3333, 0.6667, 0.0637], ["N", 0.3333, 0.1667, 0.0637], ["N", 0.5, 0.5, 0.0637], ["N", 0.6667, 0.8333, 0.0637], ["N", 0.5, 0.0, 0.0637], ["N", 0.6667, 0.3333, 0.0637], ["N", 0.8333, 0.6667, 0.0637], ["N", 0.8333, 0.1667, 0.0637], ["Ga", 0.0, 0.5, 0.1022], ["Ga", 0.1667, 0.8333, 0.1022], ["Ga", 0.0, 0.0, 0.1022], ["Ga", 0.1667, 0.3333, 0.1022], ["Ga", 0.3333, 0.6667, 0.1022], ["Ga", 0.3333, 0.1667, 0.1022], ["Ga", 0.5, 0.5, 0.1022], ["Ga", 0.6667, 0.8333, 0.1022], ["Ga", 0.5, 0.0, 0.1022], ["Ga", 0.6667, 0.3333, 0.1022], ["Ga", 0.8333, 0.6667, 0.1022], ["Ga", 0.8333, 0.1667, 0.1022], ["N", 0.1667, 0.6667, 0.1148], ["N", 0.3333, 1.0, 0.1148], ["N", 0.1667, 0.1667, 0.1148], ["N", 0.3333, 0.5, 0.1148], ["N", 0.5, 0.8333, 0.1148], ["N", 0.5, 0.3333, 0.1148], ["N", 0.6667, 0.6667, 0.1148], ["N", 0.8333, 1.0, 0.1148], ["N", 0.6667, 0.1667, 0.1148], ["N", 0.8333, 0.5, 0.1148], ["N", 0.0, 0.8333, 0.1148], ["N", 1.0, 0.3333, 0.1148], ["Ga", 0.1667, 0.6667, 0.1533], ["Ga", 0.3333, 1.0, 0.1533], ["Ga", 0.1667, 0.1667, 0.1533], ["Ga", 0.3333, 0.5, 0.1533], ["Ga", 0.5, 0.8333, 0.1533], ["Ga", 0.5, 0.3333, 0.1533], ["Ga", 0.6667, 0.6667, 0.1533], ["Ga", 0.8333, 1.0, 0.1533], ["Ga", 0.6667, 0.1667, 0.1533], ["Ga", 0.8333, 0.5, 0.1533], ["Ga", 0.0, 0.8333, 0.1533], ["Ga", 1.0, 0.3333, 0.1533], ["N", 0.0, 0.5, 0.1659], ["N", 0.1667, 0.8333, 0.1659], ["N", 0.0, 0.0, 0.1659], ["N", 0.1667, 0.3333, 0.1659], ["N", 0.3333, 0.6667, 0.1659], ["N", 0.3333, 0.1667, 0.1659], ["N", 0.5, 0.5, 0.1659], ["N", 0.6667, 0.8333, 0.1659], ["N", 0.5, 0.0, 0.1659], ["N", 0.6667, 0.3333, 0.1659], ["N", 0.8333, 0.6667, 0.1659], ["N", 0.8333, 0.1667, 0.1659], ["Ga", 0.0, 0.5, 0.2044], ["Ga", 0.1667, 0.8333, 0.2044], ["Ga", 0.0, 0.0, 0.2044], ["Ga", 0.1667, 0.3333, 0.2044], ["Ga", 0.3333, 0.6667, 0.2044], ["Ga", 0.3333, 0.1667, 0.2044], ["Ga", 0.5, 0.5, 0.2044], ["Ga", 0.6667, 0.8333, 0.2044], ["Ga", 0.5, 0.0, 0.2044], ["Ga", 0.6667, 0.3333, 0.2044], ["Ga", 0.8333, 0.6667, 0.2044], ["Ga", 0.8333, 0.1667, 0.2044], ["N", 0.1667, 0.6667, 0.217], ["N", 0.3333, 1.0, 0.217], ["N", 0.1667, 0.1667, 0.217], ["N", 0.3333, 0.5, 0.217], ["N", 0.5, 0.8333, 0.217], ["N", 0.5, 0.3333, 0.217], ["N", 0.6667, 0.6667, 0.217], ["N", 0.8333, 1.0, 0.217], ["N", 0.6667, 0.1667, 0.217], ["N", 0.8333, 0.5, 0.217], ["N", 0.0, 0.8333, 0.217], ["N", 1.0, 0.3333, 0.217], ["H", 0.3333, 1.0, 0.237], ["H", 0.1667, 0.1667, 0.237], ["H", 0.3333, 0.5, 0.237], ["H", 0.5, 0.8333, 0.237], ["H", 0.6667, 0.6667, 0.237], ["H", 0.6667, 0.1667, 0.237], ["H", 0.8333, 0.5, 0.237], ["H", 0.0, 0.8333, 0.237], ["H", 1.0, 0.3333, 0.237], ["O", 0.3738, 0.9399, 0.7044], ["O", 0.1526, 0.7975, 0.5893], ["Sr", 0.8233, 0.9826, 0.8053], ["O", 0.1714, 0.3963, 0.8529], ["O", 0.7439, 0.5721, 0.6838], ["Sr", 0.6304, 0.1199, 0.6118], ["Sr", 0.6436, 0.0216, 0.745], ["Sr", 0.5282, 0.3, 0.9223], ["O", 0.8253, 0.3513, 0.6315], ["O", 0.9459, 0.9003, 0.6668], ["Sr", 0.8052, 0.263, 0.8889], ["O", 0.9687, 0.8569, 0.7276], ["O", 0.638, 0.1349, 0.9195], ["O", 0.3233, 0.3638, 0.9193], ["Sr", 0.2328, 0.9965, 0.7418], ["Sr", 0.9481, 0.8689, 0.8753], ["Al", 0.5001, 0.3957, 0.7662], ["Al", 0.8138, 0.456, 0.6064], ["O", 0.8485, 0.1972, 0.9642], ["O", 0.842, 0.1447, 0.5903], ["O", 0.5351, 0.544, 0.5893], ["O", 0.7039, 0.8399, 0.9634], ["O", 0.9969, 0.3562, 0.9179], ["O", 0.3232, 0.201, 0.9616], ["O", 0.3425, 0.0842, 0.8988], ["O", 0.4085, 0.8345, 0.7579], ["Al", 0.621, 0.4807, 0.6596], ["O", 0.414, 0.2101, 0.7645], ["Sr", 0.2722, 0.7932, 0.8659], ["O", 0.5174, 0.4679, 0.734], ["Sr", 0.2891, 0.4934, 0.681], ["O", 0.9898, 0.5018, 0.5897], ["Sr", 0.7718, 0.5999, 0.7321], ["Sr", 0.8584, 0.6654, 0.7941], ["Sr", 0.0119, 0.8532, 0.6239], ["O", 0.7146, 0.5179, 0.6283], ["Sr", 0.706, 0.7939, 0.6688], ["O", 0.676, 0.3218, 0.962], ["O", 0.9832, 0.0052, 0.5896], ["Sr", 0.4419, 0.3298, 0.6163], ["O", 0.3203, 0.0112, 0.8429], ["Al", 0.9144, 0.9386, 0.7503], ["O", 0.8861, 0.8558, 0.9182], ["Sr", 0.3997, 0.9192, 0.9286], ["Al", 0.7004, 0.6295, 0.605], ["Al", 0.3202, 0.3571, 0.9533], ["O", 0.9591, 0.5519, 0.7202], ["Sr", 0.8523, 0.4032, 0.6788], ["O", 0.2126, 0.6342, 0.6306], ["O", 0.0472, 0.0013, 0.7745], ["Sr", 0.9477, 0.3287, 0.7307], ["O", 0.1553, 0.8201, 0.655], ["O", 0.3792, 0.7323, 0.901], ["Sr", 0.2211, 0.4833, 0.8973], ["Sr", 0.1654, 0.2613, 0.7762], ["O", 0.8366, 0.4367, 0.8265], ["O", 0.7554, 0.8119, 0.7657], ["O", 0.3068, 0.6247, 0.7187], ["O", 0.0079, 0.9932, 0.9644], ["Al", 0.6828, 0.1699, 0.9526], ["O", 0.1691, 0.3119, 0.5889], ["O", 0.4121, 0.4611, 0.7856], ["O", 0.3913, 0.7481, 0.6705], ["Sr", 0.08, 0.5087, 0.816], ["Al", 0.1698, 0.2388, 0.8483], ["Sr", 0.0076, 0.7538, 0.6906], ["Al", 0.1513, 0.1518, 0.599], ["Sr", 0.5007, 0.2631, 0.7127], ["O", 0.8506, 0.7921, 0.8317], ["O", 0.1559, 0.3369, 0.9642], ["O", 0.0366, 0.3294, 0.6795], ["O", 0.3547, 0.2864, 0.85], ["O", 0.7552, 0.793, 0.6178], ["O", 0.1116, 0.7486, 0.7937], ["Sr", 0.8123, 0.5617, 0.8592], ["Sr", 0.1171, 0.9538, 0.8153], ["O", 0.009, 0.4959, 0.9641], ["O", 0.18, 0.16, 0.6326], ["O", 0.8516, 0.6904, 0.9635], ["O", 0.836, 0.6298, 0.587], ["O", 0.5903, 0.8591, 0.7079], ["Sr", 0.5129, 0.6906, 0.9361], ["Sr", 0.4934, 0.6657, 0.7512], ["O", 0.3326, 0.69, 0.8286], ["O", 0.1319, 0.1004, 0.8715], ["O", 0.6369, 0.8836, 0.5854], ["O", 0.9113, 0.0898, 0.7389], ["Al", 0.8578, 0.8457, 0.9518], ["O", 0.3482, 0.7122, 0.9615], ["Sr", 0.6448, 0.2653, 0.8021], ["O", 0.7391, 0.4288, 0.8976], ["Al", 0.3109, 0.1236, 0.8667], ["O", 0.4761, 0.4972, 0.9644], ["O", 0.2963, 0.143, 0.5864], ["O", 0.6778, 0.4589, 0.7747], ["Al", 0.7927, 0.9687, 0.6059], ["O", 0.5287, 0.2966, 0.6623], ["O", 0.0734, 0.1581, 0.82], ["Al", 0.2942, 0.7948, 0.6492], ["Sr", 0.0109, 0.3046, 0.6274], ["Sr", 0.4111, 0.5294, 0.8304], ["O", 0.6575, 0.0596, 0.7947], ["Sr", 0.1418, 0.0933, 0.9239], ["Al", 0.4048, 0.7948, 0.7055], ["Sr", 0.3975, 0.8875, 0.8021], ["O", 0.4305, 0.959, 0.6376], ["O", 0.7499, 0.0162, 0.6371], ["O", 0.5373, 0.0251, 0.9661], ["Al", 0.1606, 0.6485, 0.5989], ["Sr", 0.1592, 0.648, 0.7521], ["Sr", 0.2937, 0.0691, 0.6639], ["Sr", 0.6017, 0.037, 0.6755], ["Al", 0.006, 0.3468, 0.9519], ["O", 0.0319, 0.7055, 0.8797], ["Sr", 0.4677, 0.7021, 0.6175], ["Sr", 0.0232, 0.1005, 0.6933], ["O", 0.6637, 0.3306, 0.588], ["Sr", 0.917, 0.5825, 0.9286], ["O", 0.7058, 0.218, 0.7104], ["O", 0.3024, 0.6485, 0.5836], ["O", 0.5063, 0.5435, 0.651], ["O", 0.0781, 0.4212, 0.772], ["O", 0.2494, 0.1428, 0.7053]]}, "structure_after_r2scan": {"lattice_angstrom": [[9.567, 5.524, 0.0], [-9.567, 5.524, 0.0], [0.0, 0.0, 50.834]], "sites_fractional": [["Ga", 0.9948, 0.4951, 0.5524], ["Ga", 0.1631, 0.8263, 0.5545], ["Ga", 0.9926, 0.9947, 0.5521], ["Ga", 0.1668, 0.3308, 0.5538], ["Ga", 0.3256, 0.6594, 0.5494], ["Ga", 0.3271, 0.1619, 0.5516], ["Ga", 0.5025, 0.5048, 0.5533], ["Ga", 0.6608, 0.8357, 0.5518], ["Ga", 0.4975, 0.9934, 0.5449], ["Ga", 0.6622, 0.3305, 0.5521], ["Ga", 0.8349, 0.6611, 0.5516], ["Ga", 0.8363, 0.1614, 0.5547], ["N", 0.1584, 0.6617, 0.5385], ["N", 0.3295, 0.9944, 0.5398], ["N", 0.1601, 0.1613, 0.5391], ["N", 0.3333, 0.4945, 0.5394], ["N", 0.4931, 0.8258, 0.5373], ["N", 0.496, 0.3324, 0.5402], ["N", 0.6694, 0.67, 0.54], ["N", 0.8306, 0.9974, 0.5389], ["N", 0.667, 0.1629, 0.5403], ["N", 0.8296, 0.4933, 0.5387], ["N", 0.0001, 0.8315, 0.5404], ["N", 0.999, 0.3304, 0.5407], ["Ga", 0.1647, 0.6661, 0.5008], ["Ga", 0.3304, 0.9989, 0.5006], ["Ga", 0.165, 0.1663, 0.5012], ["Ga", 0.3332, 0.4979, 0.5011], ["Ga", 0.4995, 0.8309, 0.4994], ["Ga", 0.4995, 0.334, 0.5015], ["Ga", 0.6672, 0.6672, 0.5014], ["Ga", 0.8336, 0.0002, 0.501], ["Ga", 0.6694, 0.1684, 0.5008], ["Ga", 0.8337, 0.4995, 0.5007], ["Ga", 0.0003, 0.8335, 0.5016], ["Ga", 0.0004, 0.3332, 0.5019], ["N", 0.0, 0.5, 0.4883], ["N", 0.1667, 0.8333, 0.4883], ["N", 0.0, 0.0, 0.4883], ["N", 0.1667, 0.3333, 0.4883], ["N", 0.3333, 0.6667, 0.4883], ["N", 0.3333, 0.1667, 0.4883], ["N", 0.5, 0.5, 0.4883], ["N", 0.6667, 0.8333, 0.4883], ["N", 0.5, 0.0, 0.4883], ["N", 0.6667, 0.3333, 0.4883], ["N", 0.8333, 0.6667, 0.4883], ["N", 0.8333, 0.1667, 0.4883], ["Ga", 0.0, 0.5, 0.4498], ["Ga", 0.1667, 0.8333, 0.4498], ["Ga", 0.0, 0.0, 0.4498], ["Ga", 0.1667, 0.3333, 0.4498], ["Ga", 0.3333, 0.6667, 0.4498], ["Ga", 0.3333, 0.1667, 0.4498], ["Ga", 0.5, 0.5, 0.4498], ["Ga", 0.6667, 0.8333, 0.4498], ["Ga", 0.5, 0.0, 0.4498], ["Ga", 0.6667, 0.3333, 0.4498], ["Ga", 0.8333, 0.6667, 0.4498], ["Ga", 0.8333, 0.1667, 0.4498], ["N", 0.1667, 0.6667, 0.4372], ["N", 0.3333, 1.0, 0.4372], ["N", 0.1667, 0.1667, 0.4372], ["N", 0.3333, 0.5, 0.4372], ["N", 0.5, 0.8333, 0.4372], ["N", 0.5, 0.3333, 0.4372], ["N", 0.6667, 0.6667, 0.4372], ["N", 0.8333, 1.0, 0.4372], ["N", 0.6667, 0.1667, 0.4372], ["N", 0.8333, 0.5, 0.4372], ["N", 0.0, 0.8333, 0.4372], ["N", 1.0, 0.3333, 0.4372], ["Ga", 0.1667, 0.6667, 0.3987], ["Ga", 0.3333, 1.0, 0.3987], ["Ga", 0.1667, 0.1667, 0.3987], ["Ga", 0.3333, 0.5, 0.3987], ["Ga", 0.5, 0.8333, 0.3987], ["Ga", 0.5, 0.3333, 0.3987], ["Ga", 0.6667, 0.6667, 0.3987], ["Ga", 0.8333, 1.0, 0.3987], ["Ga", 0.6667, 0.1667, 0.3987], ["Ga", 0.8333, 0.5, 0.3987], ["Ga", 0.0, 0.8333, 0.3987], ["Ga", 1.0, 0.3333, 0.3987], ["N", 0.0, 0.5, 0.3861], ["N", 0.1667, 0.8333, 0.3861], ["N", 0.0, 0.0, 0.3861], ["N", 0.1667, 0.3333, 0.3861], ["N", 0.3333, 0.6667, 0.3861], ["N", 0.3333, 0.1667, 0.3861], ["N", 0.5, 0.5, 0.3861], ["N", 0.6667, 0.8333, 0.3861], ["N", 0.5, 0.0, 0.3861], ["N", 0.6667, 0.3333, 0.3861], ["N", 0.8333, 0.6667, 0.3861], ["N", 0.8333, 0.1667, 0.3861], ["Ga", 0.0, 0.5, 0.3476], ["Ga", 0.1667, 0.8333, 0.3476], ["Ga", 0.0, 0.0, 0.3476], ["Ga", 0.1667, 0.3333, 0.3476], ["Ga", 0.3333, 0.6667, 0.3476], ["Ga", 0.3333, 0.1667, 0.3476], ["Ga", 0.5, 0.5, 0.3476], ["Ga", 0.6667, 0.8333, 0.3476], ["Ga", 0.5, 0.0, 0.3476], ["Ga", 0.6667, 0.3333, 0.3476], ["Ga", 0.8333, 0.6667, 0.3476], ["Ga", 0.8333, 0.1667, 0.3476], ["N", 0.1667, 0.6667, 0.335], ["N", 0.3333, 1.0, 0.335], ["N", 0.1667, 0.1667, 0.335], ["N", 0.3333, 0.5, 0.335], ["N", 0.5, 0.8333, 0.335], ["N", 0.5, 0.3333, 0.335], ["N", 0.6667, 0.6667, 0.335], ["N", 0.8333, 1.0, 0.335], ["N", 0.6667, 0.1667, 0.335], ["N", 0.8333, 0.5, 0.335], ["N", 0.0, 0.8333, 0.335], ["N", 1.0, 0.3333, 0.335], ["H", 0.3333, 1.0, 0.3149], ["H", 0.1667, 0.1667, 0.3149], ["H", 0.3333, 0.5, 0.3149], ["H", 0.5, 0.8333, 0.3149], ["H", 0.6667, 0.6667, 0.3149], ["H", 0.6667, 0.1667, 0.3149], ["H", 0.8333, 0.5, 0.3149], ["H", 0.0, 0.8333, 0.3149], ["H", 1.0, 0.3333, 0.3149], ["Ga", 0.0001, 0.5033, 0.9993], ["Ga", 0.1667, 0.8357, 0.0065], ["Ga", 0.0042, 0.005, 1.0], ["Ga", 0.1652, 0.3365, 0.0022], ["Ga", 0.3369, 0.6735, 0.9958], ["Ga", 0.3348, 0.1759, 0.9978], ["Ga", 0.503, 0.5061, 0.0008], ["Ga", 0.6732, 0.8364, 0.998], ["Ga", 0.5044, 0.9998, 0.0007], ["Ga", 0.6679, 0.3348, 0.9984], ["Ga", 0.8344, 0.6666, 0.9993], ["Ga", 0.8341, 0.1683, 0.0016], ["N", 0.1689, 0.669, 0.0121], ["N", 0.3354, 0.0062, 0.0112], ["N", 0.1689, 0.1704, 0.0129], ["N", 0.3327, 0.5055, 0.0123], ["N", 0.5047, 0.8332, 0.0121], ["N", 0.5026, 0.3363, 0.0121], ["N", 0.6706, 0.67, 0.0126], ["N", 0.8364, 0.0029, 0.0126], ["N", 0.6685, 0.1699, 0.0134], ["N", 0.8337, 0.5011, 0.0121], ["N", 0.0001, 0.8355, 0.0135], ["N", 0.9998, 0.3369, 0.0133], ["Ga", 0.1675, 0.6647, 0.0511], ["Ga", 0.3356, 0.0032, 0.0511], ["Ga", 0.1671, 0.1669, 0.051], ["Ga", 0.3337, 0.5017, 0.0506], ["Ga", 0.5009, 0.8322, 0.0502], ["Ga", 0.5009, 0.3339, 0.0504], ["Ga", 0.6672, 0.6675, 0.0507], ["Ga", 0.8329, 0.9997, 0.0508], ["Ga", 0.6673, 0.1679, 0.0511], ["Ga", 0.8329, 0.4998, 0.0504], ["Ga", 0.9979, 0.8332, 0.0517], ["Ga", 0.9997, 0.3337, 0.0514], ["N", 0.0, 0.5, 0.0637], ["N", 0.1667, 0.8333, 0.0637], ["N", 0.0, 0.0, 0.0637], ["N", 0.1667, 0.3333, 0.0637], ["N", 0.3333, 0.6667, 0.0637], ["N", 0.3333, 0.1667, 0.0637], ["N", 0.5, 0.5, 0.0637], ["N", 0.6667, 0.8333, 0.0637], ["N", 0.5, 0.0, 0.0637], ["N", 0.6667, 0.3333, 0.0637], ["N", 0.8333, 0.6667, 0.0637], ["N", 0.8333, 0.1667, 0.0637], ["Ga", 0.0, 0.5, 0.1022], ["Ga", 0.1667, 0.8333, 0.1022], ["Ga", 0.0, 0.0, 0.1022], ["Ga", 0.1667, 0.3333, 0.1022], ["Ga", 0.3333, 0.6667, 0.1022], ["Ga", 0.3333, 0.1667, 0.1022], ["Ga", 0.5, 0.5, 0.1022], ["Ga", 0.6667, 0.8333, 0.1022], ["Ga", 0.5, 0.0, 0.1022], ["Ga", 0.6667, 0.3333, 0.1022], ["Ga", 0.8333, 0.6667, 0.1022], ["Ga", 0.8333, 0.1667, 0.1022], ["N", 0.1667, 0.6667, 0.1148], ["N", 0.3333, 1.0, 0.1148], ["N", 0.1667, 0.1667, 0.1148], ["N", 0.3333, 0.5, 0.1148], ["N", 0.5, 0.8333, 0.1148], ["N", 0.5, 0.3333, 0.1148], ["N", 0.6667, 0.6667, 0.1148], ["N", 0.8333, 1.0, 0.1148], ["N", 0.6667, 0.1667, 0.1148], ["N", 0.8333, 0.5, 0.1148], ["N", 0.0, 0.8333, 0.1148], ["N", 1.0, 0.3333, 0.1148], ["Ga", 0.1667, 0.6667, 0.1533], ["Ga", 0.3333, 1.0, 0.1533], ["Ga", 0.1667, 0.1667, 0.1533], ["Ga", 0.3333, 0.5, 0.1533], ["Ga", 0.5, 0.8333, 0.1533], ["Ga", 0.5, 0.3333, 0.1533], ["Ga", 0.6667, 0.6667, 0.1533], ["Ga", 0.8333, 1.0, 0.1533], ["Ga", 0.6667, 0.1667, 0.1533], ["Ga", 0.8333, 0.5, 0.1533], ["Ga", 0.0, 0.8333, 0.1533], ["Ga", 1.0, 0.3333, 0.1533], ["N", 0.0, 0.5, 0.1659], ["N", 0.1667, 0.8333, 0.1659], ["N", 0.0, 0.0, 0.1659], ["N", 0.1667, 0.3333, 0.1659], ["N", 0.3333, 0.6667, 0.1659], ["N", 0.3333, 0.1667, 0.1659], ["N", 0.5, 0.5, 0.1659], ["N", 0.6667, 0.8333, 0.1659], ["N", 0.5, 0.0, 0.1659], ["N", 0.6667, 0.3333, 0.1659], ["N", 0.8333, 0.6667, 0.1659], ["N", 0.8333, 0.1667, 0.1659], ["Ga", 0.0, 0.5, 0.2044], ["Ga", 0.1667, 0.8333, 0.2044], ["Ga", 0.0, 0.0, 0.2044], ["Ga", 0.1667, 0.3333, 0.2044], ["Ga", 0.3333, 0.6667, 0.2044], ["Ga", 0.3333, 0.1667, 0.2044], ["Ga", 0.5, 0.5, 0.2044], ["Ga", 0.6667, 0.8333, 0.2044], ["Ga", 0.5, 0.0, 0.2044], ["Ga", 0.6667, 0.3333, 0.2044], ["Ga", 0.8333, 0.6667, 0.2044], ["Ga", 0.8333, 0.1667, 0.2044], ["N", 0.1667, 0.6667, 0.217], ["N", 0.3333, 1.0, 0.217], ["N", 0.1667, 0.1667, 0.217], ["N", 0.3333, 0.5, 0.217], ["N", 0.5, 0.8333, 0.217], ["N", 0.5, 0.3333, 0.217], ["N", 0.6667, 0.6667, 0.217], ["N", 0.8333, 1.0, 0.217], ["N", 0.6667, 0.1667, 0.217], ["N", 0.8333, 0.5, 0.217], ["N", 0.0, 0.8333, 0.217], ["N", 1.0, 0.3333, 0.217], ["H", 0.3333, 1.0, 0.237], ["H", 0.1667, 0.1667, 0.237], ["H", 0.3333, 0.5, 0.237], ["H", 0.5, 0.8333, 0.237], ["H", 0.6667, 0.6667, 0.237], ["H", 0.6667, 0.1667, 0.237], ["H", 0.8333, 0.5, 0.237], ["H", 0.0, 0.8333, 0.237], ["H", 1.0, 0.3333, 0.237], ["O", 0.3722, 0.9314, 0.7051], ["O", 0.1535, 0.7958, 0.59], ["Sr", 0.8434, 0.9695, 0.8073], ["O", 0.2042, 0.4116, 0.855], ["O", 0.7387, 0.5615, 0.6848], ["Sr", 0.6315, 0.1209, 0.6136], ["Sr", 0.6764, 0.9988, 0.7444], ["Sr", 0.5268, 0.3042, 0.923], ["O", 0.8245, 0.3506, 0.6311], ["O", 0.9425, 0.8848, 0.6691], ["Sr", 0.8003, 0.2525, 0.8895], ["O", 0.9741, 0.8132, 0.7357], ["O", 0.6301, 0.1304, 0.9195], ["O", 0.3324, 0.3846, 0.9202], ["Sr", 0.239, 0.9716, 0.7434], ["Sr", 0.9964, 0.8617, 0.8741], ["Al", 0.4999, 0.3723, 0.7705], ["Al", 0.8124, 0.4553, 0.6065], ["O", 0.8412, 0.1906, 0.9646], ["O", 0.8401, 0.1424, 0.5903], ["O", 0.5343, 0.5419, 0.5895], ["O", 0.7096, 0.8346, 0.9625], ["O", 0.9912, 0.3338, 0.9183], ["O", 0.3244, 0.2102, 0.9622], ["O", 0.3291, 0.0937, 0.9034], ["O", 0.4189, 0.8193, 0.75], ["Al", 0.6176, 0.4724, 0.6602], ["O", 0.4073, 0.1846, 0.7717], ["Sr", 0.2685, 0.7616, 0.8616], ["O", 0.5163, 0.4309, 0.7373], ["Sr", 0.2853, 0.4982, 0.678], ["O", 0.9907, 0.5019, 0.59], ["Sr", 0.7693, 0.571, 0.7334], ["Sr", 0.9101, 0.6927, 0.7928], ["Sr", 0.0084, 0.8481, 0.6256], ["O", 0.7126, 0.5146, 0.6288], ["Sr", 0.7039, 0.7795, 0.6704], ["O", 0.6694, 0.3142, 0.9625], ["O", 0.9811, 0.0013, 0.5899], ["Sr", 0.4382, 0.3285, 0.617], ["O", 0.2474, 0.9637, 0.8529], ["Al", 0.9205, 0.9239, 0.7502], ["O", 0.9052, 0.8452, 0.9175], ["Sr", 0.3884, 0.9175, 0.9272], ["Al", 0.6988, 0.6269, 0.6056], ["Al", 0.3241, 0.3669, 0.9539], ["O", 0.9564, 0.5315, 0.7193], ["Sr", 0.8412, 0.3918, 0.6779], ["O", 0.2137, 0.6256, 0.6315], ["O", 0.0336, 0.9913, 0.7777], ["Sr", 0.9576, 0.3135, 0.7253], ["O", 0.1528, 0.8099, 0.6554], ["O", 0.3863, 0.7395, 0.8994], ["Sr", 0.2145, 0.49, 0.8992], ["Sr", 0.1581, 0.2492, 0.771], ["O", 0.8846, 0.4467, 0.8245], ["O", 0.7506, 0.8172, 0.7639], ["O", 0.3009, 0.5994, 0.7193], ["O", 0.0073, 0.9878, 0.9646], ["Al", 0.6747, 0.1625, 0.9525], ["O", 0.1703, 0.3067, 0.5895], ["O", 0.4002, 0.4397, 0.7858], ["O", 0.3876, 0.7447, 0.6734], ["Sr", 0.1043, 0.4661, 0.8159], ["Al", 0.1736, 0.243, 0.8494], ["Sr", 0.0127, 0.7477, 0.6928], ["Al", 0.1497, 0.1452, 0.5999], ["Sr", 0.4963, 0.2372, 0.713], ["O", 0.8678, 0.7769, 0.833], ["O", 0.1528, 0.3332, 0.9644], ["O", 0.0341, 0.3247, 0.6772], ["O", 0.3463, 0.2567, 0.8483], ["O", 0.7532, 0.7902, 0.6185], ["O", 0.169, 0.805, 0.7867], ["Sr", 0.8287, 0.5518, 0.8573], ["Sr", 0.2036, 0.0237, 0.8097], ["O", 0.005, 0.4892, 0.9636], ["O", 0.1748, 0.1467, 0.6335], ["O", 0.8569, 0.6855, 0.9638], ["O", 0.8337, 0.6273, 0.5874], ["O", 0.5925, 0.8395, 0.7079], ["Sr", 0.5137, 0.6919, 0.9349], ["Sr", 0.4955, 0.6361, 0.7502], ["O", 0.3451, 0.6741, 0.8225], ["O", 0.121, 0.1162, 0.875], ["O", 0.6381, 0.8809, 0.5854], ["O", 0.9359, 0.0755, 0.7343], ["Al", 0.8639, 0.838, 0.9509], ["O", 0.3434, 0.7032, 0.9609], ["Sr", 0.7314, 0.2836, 0.7945], ["O", 0.7359, 0.4223, 0.8963], ["Al", 0.2891, 0.1143, 0.8711], ["O", 0.4802, 0.5049, 0.9652], ["O", 0.2959, 0.1401, 0.5868], ["O", 0.6825, 0.4604, 0.7792], ["Al", 0.7928, 0.9667, 0.6062], ["O", 0.5297, 0.2883, 0.6624], ["O", 0.0834, 0.1835, 0.8196], ["Al", 0.2927, 0.7849, 0.6508], ["Sr", 0.0082, 0.3041, 0.627], ["Sr", 0.4316, 0.5194, 0.8299], ["O", 0.6744, 0.0442, 0.7939], ["Sr", 0.1289, 0.1094, 0.9251], ["Al", 0.4058, 0.786, 0.7113], ["Sr", 0.4177, 0.8721, 0.795], ["O", 0.4309, 0.9439, 0.6377], ["O", 0.7548, 0.0168, 0.6373], ["O", 0.5298, 0.0164, 0.9657], ["Al", 0.1623, 0.6471, 0.6], ["Sr", 0.1521, 0.627, 0.7511], ["Sr", 0.2992, 0.0577, 0.6644], ["Sr", 0.596, 0.0128, 0.6766], ["Al", 0.9998, 0.3378, 0.9522], ["O", 0.0404, 0.6641, 0.8826], ["Sr", 0.4722, 0.7072, 0.618], ["Sr", 0.0379, 0.1042, 0.6883], ["O", 0.6633, 0.3289, 0.588], ["Sr", 0.918, 0.581, 0.9272], ["O", 0.71, 0.2009, 0.7107], ["O", 0.3037, 0.6485, 0.5842], ["O", 0.5031, 0.5352, 0.6513], ["O", 0.0509, 0.3938, 0.7702], ["O", 0.2461, 0.1205, 0.7062]]}, "definitions": "The barrier for holes is the channel's valence edge less the insulator's, and that for electrons is the insulator's conduction edge less the channel's. By our own rule, the glass's valence edge passes over one filled level for every 20 anions, which in oxides usually puts it 0.2 to 0.7 eV under the highest, and with nitrogen can put it further. Its conduction edge passes over up to as many empty levels that are spread over fewer than ten atoms.", "run_times": ["r²SCAN and HSE06 on the channel's crystal (4 atoms): 11 s on 16 vCPUs (Intel Xeon).", "melt, quench and vibrations of the glass with PET-MAD, 6 runs (114 atoms): 2,126 to 2,203 s each on 4 vCPUs (AMD EPYC).", "r²SCAN relaxation of the glass in the DFT code, 6 runs (114 atoms): 162 to 556 s each on 16 vCPUs (AMD EPYC, Intel Xeon).", "levels of the glass in the DFT code, once with HSE06 and twice with dielectric-dependent PBE0, 6 runs (114 atoms): 250 to 429 s each on 16 vCPUs (AMD EPYC).", "melt and quench of the insulator on the channel with PET-MAD, 10 runs (291 atoms): 1,224 to 3,970 s each on 16 vCPUs (AMD EPYC).", "r²SCAN relaxation of the stack in the DFT code, 10 runs (381 atoms): 335 to 844 s each on 16 vCPUs (AMD EPYC, Intel Xeon)."]}